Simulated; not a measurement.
{"formula": "C15H18N2", "space_group": "P-1", "property": "spin–orbit splittings at the band edges", "method": {"name": "r²SCAN with spin–orbit coupling", "program": "dft", "known_error": "In our tests on 11 semiconductors with no atom heavier than tellurium, r²SCAN's split-off energies were typically 5% under the measured ones (in Carrier and Wei, arXiv:cond-mat/0403409), while its gaps are usually too narrow, and its spin splittings have had only one test against measurement (Sakano et al., arXiv:1205.3005)."}, "notes": ["The bands, and so the gap, were made self-consistent with spin–orbit coupling, with no atom moved.", "The crystal has an inversion, which with time reversal keeps every level twofold, so no band's spins are split.", "Coordinates of k are in the reciprocal axes of the conventional cell.", "The remaining notes are on the crystal's structure and ground state.", "In a crystal of molecules, the gap in r²SCAN+rVV10 was typically 35 to 45% narrower than by G₀W₀ in our tests."], "values": {"r²SCAN_gap_without_the_coupling_eV": 3.22, "r²SCAN_gap_with_the_coupling_eV": 3.22, "valence_top_at": "near k = (0.29, 0.33, 0.54)", "conduction_bottom_at": "near k = (−0.15, 0.25, 0.13)", "valence_spin_splitting_meV": 0, "valence_spin_splitting_coefficient_α_eV_Å": 0, "conduction_spin_splitting_meV": 0, "conduction_spin_splitting_coefficient_α_eV_Å": 0}, "structure": {"cell": {"a": 7.258, "b": 7.995, "c": 10.759, "alpha": 81.4, "beta": 77.14, "gamma": 86.98}, "sites": [["C", "2i", 0.0125, 0.2333, 0.4699], ["C", "2i", 0.0273, 0.5249, 0.6823], ["C", "2i", 0.0913, 0.3525, 0.3644], ["C", "2i", 0.1772, 0.7506, 0.4752], ["C", "2i", 0.1961, 0.9301, 0.1273], ["C", "2i", 0.2203, 0.52, 0.6219], ["C", "2i", 0.2209, 0.2277, 0.0084], ["C", "2i", 0.2357, 0.0541, 0.0059], ["C", "2i", 0.2485, 0.5301, 0.9073], ["C", "2i", 0.2578, 0.3449, 0.8965], ["C", "2i", 0.2987, 0.3499, 0.3066], ["C", "2i", 0.2897, 0.9984, 0.8863], ["C", "2i", 0.3061, 0.2853, 0.7765], ["C", "2i", 0.3242, 0.11, 0.7717], ["C", "2i", 0.3803, 0.0401, 0.6467], ["H", "2i", 0.0285, 0.5722, 0.2385], ["H", "2i", 0.098, 0.134, 0.5105], ["H", "2i", 0.1063, 0.5844, 0.9102], ["H", "2i", 0.0923, 0.8383, 0.1224], ["H", "2i", 0.1386, 0.9938, 0.211], ["H", "2i", 0.1808, 0.2746, 0.1005], ["H", "2i", 0.2412, 0.8371, 0.3906], ["H", "2i", 0.2893, 0.5515, 0.9954], ["H", "2i", 0.3025, 0.8635, 0.8817], ["H", "2i", 0.3393, 0.4623, 0.2364], ["H", "2i", 0.2912, 0.9343, 0.6459], ["H", "2i", 0.3724, 0.1358, 0.5647], ["H", "2i", 0.3251, 0.8603, 0.1425], ["H", "2i", 0.3403, 0.2385, 0.2579], ["H", "2i", 0.3419, 0.6013, 0.8252], ["H", "2i", 0.3811, 0.3452, 0.3807], ["H", "2i", 0.471, 0.3897, 0.5964], ["H", "2i", 0.4743, 1.0092, 0.3684], ["N", "2i", 0.2935, 0.6319, 0.5182], ["N", "2i", 0.3438, 0.3999, 0.6611]], "relaxed_in": "r²SCAN+rVV10", "starting_structure": "a measured one from the Crystallography Open Database"}, "ground_state": {"method": "r²SCAN+rVV10", "program": "dft", "energy_above_hull_meV_per_atom": 115, "magnetic_order": "none"}, "notes_on_the_results": {"notes": ["Without the coupling, neither edge is a threefold level that lies clear of the other bands, so no split-off energy is given.", "The remaining notes are on the crystal's structure and ground state.", "Its volume ends 7% smaller than in the measured structure from which it began. The calculation leaves out thermal and zero-point expansion."]}, "run_times": {"this_property": ["r²SCAN single point, 2 runs (70 atoms): 10 s (18 k-points) and 17 s (72 k-points) on 16 vCPUs.", "r²SCAN single point with band energies, 3 runs (70 atoms, 18 k-points): from 15 s (bands at 15 k-points) to 22 s (bands at 39 k-points) on 16 vCPUs, summing to 59 s.", "r²SCAN+SOC single point with band energies (70 atoms, 18 k-points, with a search for the band edges over many further k-points): 20 s on 16 vCPUs (AMD EPYC).", "Together these used 28 vCPU-minutes."]}}